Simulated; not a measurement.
{"formula": "ZrRhSb", "space_group": "F-43m", "property": "point defect", "of": {"defect": "Te on Sb's site"}, "method": {"name": "HSE06 supercell at one k-point, with the atoms held where r²SCAN left them after a search in PBEsol, and corrected for its size", "program": "VASP 6.6.1, with our DFT code for the band gap and the permittivities, and pydefect 0.10.1 for the correction"}, "notes": ["Charges from +1 to −1 were calculated, in a supercell of 48 atoms whose images lie 10.9 Å apart. There, at one mean-value k-point, away from Γ, VASP relaxed ten defect structures with PBEsol, and then, with r²SCAN, the best at each charge that the defect held. A relaxation stops, often at its first step in the second functional, once it is predicted to gain under 4 meV more in the first or 8 meV in the second, and that gain is counted. One that runs out of steps may have up to 50 meV left. The size correction (after Kumagai and Oba) uses a static permittivity of 22.", "Only the nearest neighbours are listed, so longer bonds may be left out.", "A shallow level's depth isn't the hybrid's own, since the model takes its mass and permittivity from the study in r²SCAN.", "The remaining notes are on the crystal's structure and ground state.", "The gap in r²SCAN is typically 20 to 30% too narrow, by our tests."], "caution": "Some of these results are doubtful; see the notes after them.", "structure": {"cell": {"a": 6.296}, "sites": [["Zr", "4a", 0, 0, 0], ["Rh", "4c", 0.25, 0.25, 0.25], ["Sb", "4b", 0.5, 0.5, 0.5]], "relaxed_in": "r²SCAN", "starting_structure": "a calculated one from the Materials Project"}, "values": {"host_band_gap_eV": 1.54, "stable_charges": [1, 0], "further_charges_may_be_stable": true, "transition_levels": [{"charges": "+1/0", "above_valence_band_eV": 1.49, "below_conduction_band_eV": 0.05, "kind": "shallow donor"}]}, "ground_state": {"method": "r²SCAN", "program": "our DFT code", "energy_above_hull_meV_per_atom": 0, "magnetic_order": "none"}, "notes_on_the_results": {"notes": ["VASP then ran HSE06 on two of the defect's structures and on the perfect cell, with the atoms held. Those are the states that were stable in r²SCAN or might become so, and the hybrid hasn't tested any other charge. The valence-band top is the perfect cell's highest level, moved by r²SCAN's step from its k-point to the true top, and the gap of 1.5 eV is HSE06's by our DFT code. These values leave out spin–orbit coupling, which narrows the ground state's gap by 0.05 eV.", "As the Fermi level rises through the gap, the defect's charge goes from +1 to 0. (+1/0) is shallow: no deeper state of its electron was found, and a hydrogen-like model with a calculated band mass of 1.6 free-electron masses binds it by roughly 0.047 eV. No negative state was found to be stable in the gap.", "Counting from the valence-band top, the study from r²SCAN's energies, in the same gap, has (+1/0) shallow, about 0.047 eV from the conduction-band bottom by a hydrogen-like model.", "At a charge of +1, it has 4 Rh at 2.71 Å and 6 Zr at 3.17 Å, where Sb had 4 Rh at 2.73 Å and 6 Zr at 3.15 Å.", "In HSE06 some of the charge is in a band at a charge of 0, so that state is left out.", "This method can miss carriers that trap themselves on low-spin Co in its oxides, so it may miss one on Rh here, and a shallow level may in truth be deep. At a charge of −1 the extra electrons spread widely from each of the search's usual starting structures that settled in PBEsol, whose conduction band lies too low. So four distorted starting structures were relaxed again at a k-point where that band lies 0.22 eV higher. None gave a settled structure with those electrons localised in the gap. A DX centre isn't ruled out.", "These further numbers aren't settled. A state at a charge of 0 isn't counted, since some of the charge is in a band. If it is counted, then by HSE06's own states, at +1 and 0, (+1/0) lies 0.12 eV below the conduction-band bottom. The energy of so spread an electron depends on the cell. At its one k-point, the perfect crystal's lowest empty level lies 0.12 eV above the conduction-band bottom, and the electron gains up to 0.13 eV by exchange with itself."], "on_the_method": {"known_error": "Twenty donors' levels were 0.13 eV from measured ones on average, but the eight deeper than 0.1 eV were 0.3 off and the worst 1.2."}}, "run_times": {"this_property": ["Our DFT code, r²SCAN single point (3 atoms, 5×5×5 k-mesh): 5 s on 4 vCPUs (Intel Xeon).", "Our DFT code, HSE06 single point with band energies (3 atoms, 6×6×6 k-mesh, bands at 3 k-points): 20 s on 16 vCPUs (Intel Xeon).", "Our DFT code, r²SCAN single point with band energies (3 atoms, 7×7×7 k-mesh, bands at 4 k-points): 7 s on 4 vCPUs (Intel Xeon).", "Our DFT code, r²SCAN DFPT Γ-point phonons, permittivity and Born charges with their ground state (3 atoms, 6×6×6 k-mesh, further k-points of its own for the field's response): 19 s on 4 vCPUs (AMD EPYC).", "pydefect, finite-size charge corrections, 10 runs: 2 to 3 s each on 4 vCPUs (AMD EPYC), summing to 21 s.", "Its runs, timed or not, include those on the perfect crystal, and the semilocal search for the defect's structures."]}}